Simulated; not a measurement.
{"formula": "CaAsP2", "space_group": "P-1", "property": "band gap", "method": {"name": "HSE06, without phonons or spin–orbit coupling, but for the values that name the coupling", "program": "dft"}, "notes": ["The change that spin–orbit coupling makes to the gap is from HSE06 made self-consistent with it.", "Coordinates of k are in the reciprocal axes of the conventional cell."], "caution": "The crystal's structure or ground state is in some doubt; see the notes after the results.", "values": {"band_gap_eV": 0.36, "gap_type": "direct", "valence_top_at": "zone-boundary point k = (0, 0.5, 0)", "conduction_bottom_at": "zone-boundary point k = (0, 0.5, 0)", "least_direct_gap_eV": 0.36, "band_gap_with_spin_orbit_eV": 0.36, "least_direct_gap_with_spin_orbit_eV": 0.36}, "structure": {"cell": {"a": 5.667, "b": 5.746, "c": 5.797, "alpha": 69.44, "beta": 79.84, "gamma": 75.61}, "sites": [["Ca", "2i", 0.1826, 0.1389, 0.1477], ["As", "2i", 0.3597, 0.6883, 0.8885], ["P", "2i", 0.0972, 0.302, 0.5975], ["P", "2i", 0.4883, 0.3042, 0.513]], "relaxed_in": "r²SCAN", "starting_structure": "a calculated one, made by putting other elements into a structure from the Materials Project or the Crystallography Open Database and relaxing it with the learned potential PET-OMat"}, "ground_state": {"method": "r²SCAN", "program": "dft", "energy_above_hull_meV_per_atom": 9, "band_gap_eV": 0.0, "magnetic_order": "none"}, "notes_on_the_results": {"notes": ["The remaining notes are on the crystal's structure and ground state.", "The ground state's bands, in r²SCAN, touch or overlap only slightly, and that functional can close a real gap."], "on_the_method": {"known_error": "In our tests on 27 semiconductors to which it gave under 1 eV, HSE06 missed the measured gap by 0.2 eV on average."}}, "run_times": {"this_property": ["HSE06 single point with band energies, 7 runs (8 atoms): from 13 s (36 k-points, bands at 4 k-points) to 28 s (96 k-points, bands at 7 k-points) on 16 vCPUs (AMD EPYC), summing to 2.1 min.", "r²SCAN+SOC single point with band energies (8 atoms, 80 k-points, with a search for the band edges over many further k-points): 12 s on 16 vCPUs (AMD EPYC).", "HSE06+SOC single point (8 atoms, 60 k-points): 85 s on 16 vCPUs (AMD EPYC).", "HSE06+SOC single point with band energies, 2 runs (8 atoms, 60 k-points, bands at 7 k-points): 1.8 to 2.4 min each on 16 vCPUs (AMD EPYC).", "Together these used 2.1 vCPU-hours."]}}